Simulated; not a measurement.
{"formula": "Sc6Mg2CN", "space_group": "Fm-3m", "property": "electric field gradients and quadrupole couplings", "method": {"name": "r²SCAN", "program": "dft", "known_error": "In our tests on 74 crystals, none a known magnet or with a U, 83 quadrupole couplings lay typically 10% from the measured ones, but small ones can be far off, and in four salts with nearly degenerate d orbitals Fe's Mössbauer splittings were mostly 1.6 to 3 times too large."}, "notes": ["The gradients are for atoms at rest. Vzz is the tensor's principal value of largest size. A coupling is the size of eQVzz/h, for the isotope's tabulated quadrupole moment Q (Stone, IAEA, INDC(NDS)-0833, 2021).", "The gradients are those of the magnetic state, whose order, uneven filling of the orbitals or slight distortion can give a site a gradient or an asymmetry that the structure's symmetry forbids. Where it makes a site's atoms differ, the largest is given. An NQR line leaves out the hyperfine field of that order, which would split it."], "caution": "The crystal's structure or ground state is in some doubt; see the notes after the results.", "structure": {"cell": {"a": 9.122}, "sites": [["Sc", "24e", 0.2509, 0, 0], ["Mg", "8c", 0.25, 0.25, 0.25], ["C", "4a", 0, 0, 0], ["N", "4b", 0.5, 0.5, 0.5]], "relaxed_in": "r²SCAN", "starting_structure": "a guess, made by putting other elements into another crystal's structure, and relaxing or resizing it with learned potentials"}, "values": {"sites": {"Sc": {"Vzz_1e21_V_per_m2": -7.63, "asymmetry": 0.0, "Vzz_axis": "along ⟨100⟩ (along its bonds to C and N)", "isotope": "45Sc", "quadrupole_coupling_size_MHz": 40.6, "highest_NQR_line_MHz": 8.69}, "Mg": {"Vzz_1e21_V_per_m2": 0.0}, "C": {"Vzz_1e21_V_per_m2": 0.0}, "N": {"Vzz_1e21_V_per_m2": 0.0}}}, "ground_state": {"method": "r²SCAN", "program": "dft", "energy_above_hull_meV_per_atom": 0, "magnetic_order": "ferromagnetic"}, "notes_on_the_results": {"notes": ["Among the atoms of Sc, Vzz lies along 3 different directions.", "The remaining notes are on the crystal's structure and ground state.", "DFT often gives a metal weak moments that the real one lacks, so this one's may not be real."]}, "run_times": {"this_property": ["r²SCAN single point with electric field gradients, 2 runs (10 atoms, spin-polarised): 17 s (1,024 k-points) and 26 s (13×13×13 k-mesh) on 16 vCPUs (AMD EPYC)."]}}